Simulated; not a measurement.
{"formula": "La2FeAlO6", "space_group": "R-3", "property": "band gap and magnetic moments under pressure", "method": {"name": "r²SCAN+U (U = 2.5 eV on Fe), from cells of slightly less and more volume with the shape and atoms relaxed, at 0 K", "program": "dft", "known_error": "In our tests of r²SCAN on nine mostly stiff crystals without moments, the gap's dE/d ln V was on average 1.0 eV from the measured one and its dE/dP 7 meV per GPa, though a soft crystal's error per GPa can be many times that, and those tests say nothing of a magnet's slopes."}, "notes": ["The remaining notes are on the crystal's structure and ground state.", "In our tests on oxides, the gap in r²SCAN with a U missed measured ones by 0.5 eV on average, and was about as often too wide as too narrow.", "r²SCAN+U can choose the wrong magnetic order, or give one to a crystal that really has none."], "caution": "Some of these results are doubtful; see the notes after them.", "values": {"gap_slope_with_pressure_meV_per_GPa": null, "gap_slope_with_log_volume_eV": null, "least_direct_gap_slope_with_log_volume_eV": null, "log_moment_slope_with_log_volume": null, "hydrostatic_bulk_modulus_GPa": null}, "structure": {"cell": {"a": 5.491, "c": 13.294}, "sites": [["La", "6c", 0, 0, 0.2504], ["Fe", "3a", 0, 0, 0], ["Al", "3b", 0, 0, 0.5], ["O", "18f", 0.01, 0.4496, 0.2481]], "relaxed_in": "r²SCAN+U (U = 2.5 eV on Fe)", "starting_structure": "a calculated one, made by putting other elements into a structure from the Materials Project or the Crystallography Open Database and relaxing it with the learned potential PET-OMat"}, "ground_state": {"method": "r²SCAN+U", "program": "dft", "energy_above_hull_meV_per_atom": 21, "band_gap_eV": 2.67, "magnetic_order": "antiferromagnetic"}, "notes_on_the_results": {"notes": ["Under pressure the cell's shape doesn't follow smoothly, so the numbers that follow may be far off, and don't count as results. With 2% less and more volume (steps of 0.02 in ln V), and the shape and atoms relaxed, in the same magnetic order, the pressure changes by +4.77 and −3.75 GPa, which is a bulk modulus of 213 GPa. Each 1% of volume changes a by 0.18% and c by 0.63%. The r²SCAN+U gap changes by −24 meV when squeezed and by +67 meV when stretched. Those make no single slope. The squeezed side alone gives a dE/d ln V of 1.22 eV and the stretched side 3.36, and neither counts as a result. The least direct gap changes by −24 meV when squeezed and by +68 meV when stretched. Those make no single slope. The squeezed side alone gives a dE/d ln V of 1.22 eV and the stretched side 3.40, and neither counts as a result. The integral of the spin density's size, which is 0.50 μB per atom, changes by −0.05% when squeezed and by +0.07% when stretched, so d ln m/d ln V is 0.03.", "Its elastic constants didn't settle whether the structure is mechanically stable, and these results are for it with its symmetry kept."]}, "run_times": {"this_property": ["r²SCAN+U relaxation in a fixed cell, 11 runs (20 atoms, 168 k-points, spin-polarised): from 54 s (4 steps) to 1.9 min (11 steps) on 16 vCPUs (AMD EPYC), summing to 14 min.", "r²SCAN+U single point with band energies, 3 runs (20 atoms, 168 k-points, spin-polarised): from 29 s (bands at 101 k-points) to 36 s (bands at 63 k-points) on 16 vCPUs (AMD EPYC), summing to 96 s.", "Together these used 4.1 vCPU-hours."]}}